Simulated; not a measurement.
{"formula": "RbLuCu2P2", "space_group": "P-3m1", "property": "band gap", "method": {"name": "HSE06, without phonons or spin–orbit coupling", "program": "dft", "known_error": "In our tests HSE06 closed several narrow gaps, of up to 0.3 eV, and an optical one of 0.75 eV. A zero can also be false where the real crystal has a lower symmetry."}, "values": {"band_gap_eV": 0.0}, "structure": {"cell": {"a": 3.977, "c": 8.918}, "sites": [["Rb", "1a", 0, 0, 0], ["Lu", "1b", 0, 0, 0.5], ["Cu", "2d", "1/3", "2/3", 0.2985], ["P", "2d", "1/3", "2/3", 0.6946]], "relaxed_in": "r²SCAN", "starting_structure": "a calculated one from the Alexandria database"}, "ground_state": {"method": "r²SCAN", "program": "dft", "energy_above_hull_meV_per_atom": 0, "band_gap_eV": 0.0, "magnetic_order": "none"}, "notes_on_the_results": {"notes": ["The valence and conduction bands overlap, by at least 0.20 eV."]}, "run_times": {"this_property": ["HSE06 single point with band energies (6 atoms, 144 k-points, bands at 2 k-points): 19 s on 16 vCPUs (Intel Xeon)."]}}